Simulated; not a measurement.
{"formula": "PdAuAl", "space_group": "P-62m", "property": "optical response and colour of a metal", "method": {"name": "r²SCAN", "program": "our DFT code", "known_error": "In our tests on 21 metals, its reflectance near 633 nm missed the measured one by 4 percentage points in the median, but by 19 to 28 in copper, TiN and AuAl₂, and in an earlier test by 38 in VN."}, "notes": ["The spectrum is that of independent particles, without local fields or spin–orbit coupling. The free electrons' damping isn't calculated, but taken as 0.1 eV. The transitions between bands are smeared by 0.1 eV, and their lifetimes, which would smooth peaks and dips, are left out.", "A reflectance is a flat surface's at normal incidence, and the colour is that of its mirror reflection in daylight. They and ε are means over polarisations. The film is free-standing and has that mean ε, and the sunlight is AM1.5G. The sphere is far smaller than the wavelength, and a value for a range is a mean over photon energy.", "r²SCAN puts the filled d bands of Au too high, so any transitions from them begin too low, in a true metal by some tenths of an eV.", "The lowest plasmon is taken as the first energy at which ε₁ rises through zero with an ε₂ under 2, or under 5 if that zero is sharp."], "structure": {"cell": {"a": 7.018, "c": 3.252}, "sites": [["Pd", "3f", 0.2796, 0, 0], ["Au", "3g", 0.6189, 0, 0.5], ["Al", "1b", 0, 0, 0.5], ["Al", "2c", "1/3", "2/3", 0]], "relaxed_in": "r²SCAN", "starting_structure": "a guess, made by putting other elements into another crystal's structure, and relaxing or resizing it with learned potentials"}, "values": {"unscreened_plasma_energy_of_free_electrons_eV": 5.37, "least_unscreened_plasma_energy_over_polarisations_eV": 5.17, "polarisation_of_plasmon_and_onset": "along c", "lowest_plasmon_eV": null, "interband_onset_eV": null, "reflectance_percent": {"450 nm": 62, "550 nm": 61, "633 nm": 64, "650 nm": 63}, "permittivity_at_633_nm": {"ε1": -6.7, "ε2": 28}, "interband_ε2": {"0.5 eV": 19, "0.75 eV": 15, "1 eV": 18, "1.25 eV": 25, "1.5 eV": 32, "2 eV": 26, "3 eV": 10, "5 eV": 6.4}, "plasmonic_quality_−ε1/ε2_at_633_nm": 0.24, "colour_CIELAB": {"L*": 83, "a*": 0, "b*": 0, "C*": 1}, "sunlight_absorbed_by_an_opaque_piece_percent": 38, "daylight_through_a_10_nm_film_percent": 19, "width_of_hyperbolic_range_eV": 0.0, "absorption_of_a_small_sphere_in_water_um2_per_um3": {"400 to 700 nm": 15, "700 to 1350 nm": 5.0}, "mean_interband_ε2_from_800_to_2500_nm": 21}, "ground_state": {"method": "r²SCAN", "program": "our DFT code", "energy_above_hull_meV_per_atom": 0, "magnetic_order": "none"}, "notes_on_the_results": {"notes": ["The free electrons' plasma energy is 5.37 eV (5.2 across c and 5.7 along c). The plasmon is given for light polarised along c, where the crystal conducts best. That polarisation's ε₁ first rises through zero at 1.24 eV, but with an ε₂ of 5.9 that is too damped to count as a plasmon. That polarisation has no plasmon up to 24 eV.", "Up to 8 eV, the mean ε₂ of the transitions between bands has a local peak of 33 at 1.7 eV. For light polarised along c, the ε₂ of the transitions between bands is already over 1 at 0.3 eV, the lowest energy that is looked at, so no onset is given.", "At 633 nm, by axis, ε is −11 + 29i across c and 1.8 + 26i along c. Depending on the polarisation, it reflects 67% across c and 57% along c, a contrast of 10 points.", "Between 0.5 and 5 eV, a small sphere of it in water absorbs with its most prominent peak at 1.19 eV, where its cross-section for each volume is 9.7 μm² per μm³ and ε is −3.2 + 5.5i for the polarisation that absorbs most. By 5 eV that cross-section has risen further, to 72. The sphere's plasmon needs ε₁ near −3.5 and a small ε₂.", "From 1.61 eV to 2.30 eV, ε₁ is negative for one polarisation and positive for another, and that is the widest of several such stretches. But to count as hyperbolic it has to be larger in size than ε₂ in both, and no such range is 0.05 eV wide. Within that stretch it comes nearest at 1.83 eV, where ε is −8.9 + 34i across c and 7.6 + 27i along c.", "The remaining notes are on the crystal's structure and ground state.", "An estimate puts this formula's other structure higher. It rests on a stored DFT result in VASP's r²SCAN, shifted by a fit to the scale of our DFT code's r²SCAN. Only the shift depends on a structure that a learned potential relaxed."]}, "run_times": {"this_property": ["Our DFT code, r²SCAN single point with independent-particle optics (9 atoms, 468 k-points, 120 bands, k·p interpolation between the k-points): 83 s on 4 vCPUs (AMD EPYC)."]}}